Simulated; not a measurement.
{"formula": "Mg5Se4S", "space_group": "Immm", "property": "point defect", "of": {"defect": "N on Se's site", "site": ["Se", "4j", 0.5, 0, 0.302]}, "method": {"name": "HSE06 supercell at one k-point, with the atoms held where r²SCAN left them after a search in PBEsol, and corrected for its size", "program": "VASP 6.6.1, with our DFT code for the band gap and the permittivities, and pydefect 0.10.1 for the correction", "known_error": "Only two deep acceptors' levels were checked, which were 0.06 and 0.13 eV deeper than measured; it binds localised holes less deeply than our study in r²SCAN, by up to 2 eV in the widest gaps."}, "notes": ["Only the nearest neighbours are listed, so longer bonds may be left out.", "The remaining notes are on the crystal's structure and ground state.", "The gap in r²SCAN is typically 20 to 30% too narrow, by our tests."], "caution": "Some of these results are doubtful; see the notes after them.", "structure": {"cell": {"a": 3.83, "b": 5.422, "c": 19.167}, "sites": [["Mg", "2a", 0, 0, 0], ["Mg", "4i", 0, 0, 0.2016], ["Mg", "4i", 0, 0, 0.4055], ["Se", "4j", 0.5, 0, 0.0991], ["Se", "4j", 0.5, 0, 0.302], ["S", "2d", 0.5, 0, 0.5]], "relaxed_in": "r²SCAN", "starting_structure": "a calculated one from the Alexandria database"}, "values": {"host_band_gap_eV": 2.69, "stable_charges": [0, -1], "further_charges_may_be_stable": true, "transition_levels": [{"charges": "0/-1", "above_valence_band_eV": 0.03, "below_conduction_band_eV": 2.67, "kind": "shallow acceptor"}]}, "ground_state": {"method": "r²SCAN", "program": "our DFT code", "energy_above_hull_meV_per_atom": 17, "magnetic_order": "none"}, "notes_on_the_results": {"notes": ["Charges from +1 to −1 were calculated, in a supercell of 60 atoms whose images lie 11.5 Å apart. There, at one mean-value k-point, away from Γ, VASP relaxed ten defect structures with PBEsol, and then, with r²SCAN, the best at each charge that the defect held. A relaxation stops, often at its first step in the second functional, once it is predicted to gain under 4 meV more in the first or 8 meV in the second, and that gain is counted. One that runs out of steps may have up to 50 meV left. The size correction (after Kumagai and Oba) uses a static permittivity of 16.7 to 18.6 by axis. Of two sites it is on the one that is lowest at a charge of −1, by 0.00 eV in PBEsol. Its other charges were started only there, and on another site its levels may differ.", "VASP then ran HSE06 on two of the defect's structures and on the perfect cell, with the atoms held. Those are the states that were stable in r²SCAN or might become so, and the hybrid hasn't tested any other charge. The valence-band top is the perfect cell's highest level, moved by r²SCAN's step from its k-point to the true top, and the gap of 2.7 eV is HSE06's by our DFT code.", "As the Fermi level rises through the gap, the defect's charge goes from 0 to −1. (0/−1) is shallow: no deeper state of its hole was found, and a hydrogen-like model with a calculated band mass of 0.61 free-electron masses binds it by roughly 0.027 eV. No positive state was found to be stable in the gap (but no starting structure put a second hole into the first one's distortion).", "Counting from the valence-band top, the study from r²SCAN's energies, in the same gap, has (0/−1) at 0.18 eV. That study's energy at a charge of 0 isn't plain r²SCAN's, whose self-interaction tends to spread a carrier. The trapped hole's energy is taken from its orbital, as calculated in the same structure without that carrier.", "At a charge of −1, it has 6 Mg at 2.24 Å, where Se had 6 Mg at 2.71 to 2.76 Å.", "A shallow level's depth isn't the hybrid's own, since the model takes its mass and permittivity from the study in r²SCAN. HSE06 often makes so wide a gap too narrow, by a few tenths of an eV or, in the widest, by over 2 eV, so levels may lie further from one edge or both than is given, and one just inside the true gap may be missed."]}, "run_times": {"this_property": ["Our DFT code, r²SCAN single point (10 atoms, 48 k-points): 8 s on 4 vCPUs (AMD EPYC).", "Our DFT code, HSE06 single point with band energies (10 atoms, 64 k-points, bands at 1 k-point): 61 s on 16 vCPUs (AMD EPYC).", "Our DFT code, r²SCAN single point with band energies (10 atoms, 144 k-points, bands at 4 k-points): 11 s on 4 vCPUs (AMD EPYC).", "Our DFT code, r²SCAN DFPT Γ-point phonons, permittivity and Born charges with their ground state (10 atoms, 80 k-points, further k-points of its own for the field's response): 34 s on 16 vCPUs (AMD EPYC).", "pydefect, finite-size charge corrections, 17 runs: 2 to 4 s each on 4 vCPUs, summing to 39 s.", "Its runs, timed or not, include those on the perfect crystal, and the semilocal search for the defect's structures."]}}